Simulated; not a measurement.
{"step": "HfH(NH2)CpCl2* → HfH(NH2)Cl2* + (Cp)*", "abbreviations": {"Cp": "cyclopentadienyl, C5H5"}, "face": "HfN(100)", "about": "Part of a network of reactions for the thermal atomic layer deposition of HfN on itself. The slab was cut from the crystal at rev-vdW-DF2's lattice (a = 4.529 Å), and is 6.9 Å thick, with its lowest 50% of atoms held and Hf and N outermost. In rev-vdW-DF2 it had the lowest surface energy of 6 endings with the film's own formula, of 6 low-index faces that aren't polar, each in its smallest cell. In rev-vdW-DF2's tests of this slab with Cl, CO and an adatom, a finer k-mesh than the energies' moved an energy of adsorption by up to 0.02 eV (1.1%), a wider cell (where the site was the same) by 0.01 eV (0.6%), and more held layers by 0.07 eV (3.0%), where the percentages are of those energies' mean size. Its low work function can bring the program's warning of density in the vacuum, but 7.5 Å more vacuum moved the energies of NH₃, NH₂ and Br by at most 0.001 eV (0.1% of their binding). Vibrations are taken on a rigid slab, so by the reduced mass the stretch of a bond to one of its N, other than H's, can be a quarter or more too low.", "method": "Plane-wave PAW DFT in our DFT code. rev-vdW-DF2 made the structures and vibrations, from starts that learned potentials proposed, and r²SCAN+rVV10, optB88-vdW and RPBE are single points on those structures. optB88-vdW is close kin to rev-vdW-DF2, so their agreement shows little, and RPBE has no dispersion, so it binds large fragments too weakly. A star marks what is adsorbed. Each fragment is alone in its cell on a clean face, where a film that grows is crowded and rough. Energies are electronic, with no zero-point energy unless they say so. The slab is Hf60N60, with its lowest 60 atoms held, in a cell of 1.54 nm² by 25 Å, with a dipole correction. Its k-mesh is 2×2 shifted for structures and 3×3 shifted for energies, which are extrapolated from a Gaussian smearing of 0.2 eV. Each energy had a search for lower electronic states. rev-vdW-DF2's also tested for a magnet, and the other methods have spin only where it found one. Wavenumbers are with the slab held still, so by the reduced mass the stretch of a bond to one of its atoms is too low, by up to about half where that atom is much the lighter. Reactants and products are each at their lowest found, and apart, from runs that aren't among those timed here. Atoms count as bonded within 1.22 times the sum of their covalent radii plus 0.1 Å, and hollows of different stacking aren't told apart.", "search": "The learned potential PET-MAD began 32 scans, and refined the lowest, which it also tried at 24 other places. Another learned potential climbed from 32 copies of the lowest tops. DFT tried 2 of the lowest paths, and a lower one may exist. Moves between sites and conformers are taken to be faster than the step. One calculator jumped between all these structures, which is the likely cause of any warning on its trajectory's energy.", "known_errors": ["Against 15 barriers of small molecules on Ru, Rh, Ir and NiAl, derived from measurements (three are those of functionals that match molecular beams, one of them RPBE), the mean absolute error was 0.41 eV (46% of the mean size) in rev-vdW-DF2, 0.50 (55%) in r²SCAN+rVV10, 0.35 (39%) in optB88-vdW and 0.16 (18%) in RPBE. On average rev-vdW-DF2 put the 7 from the gas 0.56 eV (77%) too low, the 5 splittings on the surface 0.29 eV (31%) too low and the 3 recombinations 0.28 eV (22%) too high. In rev-vdW-DF2, 29 differences between them of over 0.2 eV (0.87 on average) were 58% off, and 86% had the right sign. So rev-vdW-DF2 missed our pass mark (0.2 eV and 25%, with differences under 50% off and 85% right in sign). RPBE met it. Trends between faces are barely tested. No measured case had a halogen, a precursor or a large ligand, or was on Mo or a silicide.", "In all 26 whole reactions that were checked against tabulated enthalpies (of metal halides, carbonyls and RuO₄), all four methods put the way from the gaseous precursor to the film too far uphill, by a mean 1.6 to 1.9 eV a molecule (47% to 57% of the mean size). Their spread doesn't show this error, and how it's shared among the steps is unknown.", "A random 162 steps were searched again on PET-MAD alone, about three times as hard and from another seed. In rev-vdW-DF2 its top was over 0.1 eV lower (about 14% of a typical barrier) in 24, and that much higher in 11. Only 10 of the lower ones were converged saddles that lead to the products, and those were at most 0.5 eV lower.", "As a test of the program alone, VASP made r²SCAN+rVV10 single points on the same structures for 1099 steps of smaller fragments without spin. Its barriers differed from our DFT code's by a mean 0.004 eV (0.6% of their mean size), and by at most 0.03."], "outcome": "The top is a saddle that was converged on DFT's forces, with a negative curvature along its mode. DFT relaxations from its two sides gave the structures before and after it. Those could stop at 0.05 eV/Å, so either may be a shelf and no true minimum.", "top_above_the_reactants_eV": {"rev-vdW-DF2": 0.85, "r²SCAN+rVV10": 0.85, "optB88-vdW": 0.79, "RPBE": 1.01, "range": "0.22 eV, 25% of their mean size (0.06 eV without RPBE)"}, "reaction_energy_eV": {"rev-vdW-DF2": -0.28, "r²SCAN+rVV10": -0.34, "optB88-vdW": -0.31, "RPBE": 0.09, "range": "0.43 eV, 169% of their mean size (0.06 eV without RPBE)", "signs": "differ, but only by RPBE's"}, "rates": {"about": "By transition-state theory, at kT/h over the highest in free energy of the top and the two sides, with no tunnelling, diffusion or count of equivalent paths. Where two fragments meet, a constant is per site, and is to be multiplied by both coverages. The adsorbate's atoms vibrate harmonically on a rigid slab, with imaginary modes and those under 50 cm⁻¹ raised to that, which understates the entropy of what is loosely bound.", "°C": [200, 300, 400], "forward": {"rev-vdW-DF2_zero_point_change_to_the_top_eV": -0.09, "rev-vdW-DF2_prefactor_over_the_top_at_300_°C_per_s": "3.1e+12", "log10_rate_constant_per_s": {"rev-vdW-DF2": [4.3, 5.8, 6.8], "r²SCAN+rVV10": [4.3, 5.8, 6.8], "optB88-vdW": [5.0, 6.3, 7.3], "RPBE": [2.6, 4.4, 5.6], "range": [2.4, 1.9, 1.7], "range_without_RPBE": [0.7, 0.5, 0.5]}}, "backward": {"rev-vdW-DF2_zero_point_change_to_the_top_eV": 0.02, "rev-vdW-DF2_prefactor_over_the_top_at_300_°C_per_s": "1.1e+12", "log10_rate_constant_per_s": {"rev-vdW-DF2": [-0.2, 1.9, 3.4], "r²SCAN+rVV10": [-0.8, 1.5, 3.0], "optB88-vdW": [0.1, 2.2, 3.7], "RPBE": [2.0, 3.8, 5.0], "range": [2.8, 2.3, 2.0], "range_without_RPBE": [0.9, 0.7, 0.7]}}}, "in_rev-vdW-DF2": {"apart": {"HfH(NH2)CpCl2*": "Hf to 4 Hf and 1 N; Cl to 1 Hf (×2); H to 1 Hf; N to 1 Hf", "HfH(NH2)Cl2*": "Hf to 4 Hf and 1 N; Cl to 1 Hf (×2); H to 1 Hf; N to 1 Hf", "(Cp)*": "C to 1 Hf (×2)"}, "along_the_path": {"before": {"eV_against_the_top_on_the_structures_mesh": -0.11, "parting_Hf1–C10_Å": 2.4, "bonded": "Hf to 4 Hf and 1 N; Cl to 1 Hf (×2); H to 1 Hf; N to 1 Hf"}, "top": {"eV_against_the_top_on_the_structures_mesh": 0.0, "parting_Hf1–C10_Å": 2.94, "bonded": "Hf to 4 Hf and 1 N; C to 1 Hf; Cl to 1 Hf (×2); H to 1 Hf; N to 1 Hf"}, "after": {"eV_against_the_top_on_the_structures_mesh": -0.89, "parting_Hf1–C10_Å": 4.32, "bonded": "Hf to 4 Hf and 1 N; C to 1 Hf (×5); Cl to 1 Hf (×2); H to 1 Hf; N to 1 Hf"}}, "at_the_top": {"bonds_to_the_slab_Å": {"Hf1–N(s)": [2.11], "Hf1–Hf(s)": [3.03, 3.09, 3.31, 3.39], "C4–Hf(s)": [2.59], "Cl12–Hf(s)": [2.61], "Cl13–Hf(s)": [2.64], "H14–Hf(s)": [1.95], "N15–Hf(s)": [2.29]}, "own_bonds_Å": {"C2–C4": 1.43, "C4–C6": 1.45, "C6–C8": 1.38, "C2–C10": 1.41, "C8–C10": 1.44, "Hf1–Cl12": 2.62, "Hf1–Cl13": 2.55, "Hf1–H14": 1.91, "Hf1–N15": 2.17}, "bader_charge_e": -1.32, "bader_charges_e": {"Hf1": 1.99, "C2": -0.06, "C4": -0.27, "C6": -0.06, "C8": -0.05, "C10": -0.18, "Cl12": -0.73, "Cl13": -0.72, "N15": -1.33}, "work_function_eV": {"clean": 2.87, "with_it": 3.45}, "d_band_centre_of_the_bonded_atoms_when_clean_eV": 1.44, "largest_move_of_a_slab_atom_Å": 0.15, "wavenumbers_cm-1": "50i 59 66 76 98 105 124 133 150 161 163 181 192 226 251 260 346 477 529 579 596 617 640 661 668 671 699 770 816 840 842 974 985 1034 1047 1104 1226 1274 1324 1347 1395 1444 1477 1571 2992 3025 3059 3080 3118 3357 3453", "structure_Å": "Hf1 0.00 0.00 2.16; C2 -3.37 -1.08 3.01; H3 -3.92 -0.15 2.88; C4 -3.83 -2.36 2.59; H5 -4.90 -2.57 2.42; C6 -2.91 -3.33 3.14; H7 -3.00 -4.41 3.05; C8 -1.90 -2.66 3.81; H9 -1.04 -3.11 4.31; C10 -2.16 -1.24 3.72; H11 -1.70 -0.48 4.36; Cl12 1.47 2.13 2.60; Cl13 2.20 -1.20 2.61; H14 -0.52 -1.80 1.83; N15 -1.58 1.49 2.26; H16 -2.45 1.28 2.76; H17 -1.28 2.43 2.55; Hf(s) -1.70 1.37 -0.02; Hf(s) 1.47 2.15 -0.01; Hf(s) -0.90 -1.82 -0.08; Hf(s) 2.26 -1.03 -0.02; N(s) 0.28 0.17 0.08; Hf(s) -3.98 -2.53 0.01"}}, "notes": ["Whatever has over nine atoms other than H, or touched its own image, is in a wider cell than the rest. Each energy is taken against its own cell's clean slab."], "run_times": ["a search for a fragment's poses with the learned potential PET-MAD (137 atoms): 1,505 s on 16 vCPUs (Intel Xeon).", "a search for a step's saddles with the learned potential PET-MAD (137 atoms): 2,613 s on 16 vCPUs (AMD EPYC).", "rev-vdW-DF2 search for a saddle and its ends in our DFT code, with the learned potential PET-MAD choosing the steps (137 atoms): 3,312 s on 16 vCPUs (AMD EPYC).", "rev-vdW-DF2 relaxation of a slab in our DFT code (120 atoms): 125 s on 16 vCPUs (AMD EPYC).", "a run of our DFT code that needed more memory, 2 runs (120 to 137 atoms): 343 to 1,107 s each on 16 vCPUs (Intel Xeon).", "rev-vdW-DF2 single point on a slab in our DFT code, with a search for lower electronic states, 2 runs (120 to 137 atoms): 928 to 1,253 s each on 32 vCPUs (AMD EPYC, Intel Xeon).", "r²SCAN+rVV10 single point on a slab in our DFT code, with a search for lower electronic states, 2 runs (120 to 137 atoms): 899 to 992 s each on 16 vCPUs (Intel Xeon).", "optB88-vdW single point on a slab in our DFT code, with a search for lower electronic states, 2 runs (120 to 137 atoms): 219 to 378 s each on 16 vCPUs (AMD EPYC, Intel Xeon).", "RPBE single point on a slab in our DFT code, with a search for lower electronic states, 2 runs (120 to 137 atoms): 162 to 237 s each on 16 vCPUs (AMD EPYC, Intel Xeon).", "rev-vdW-DF2 single point on a slab in our DFT code, with a search for lower electronic states (120 atoms): 70 s on 16 vCPUs (AMD EPYC).", "searches for saddles and their ends with a learned potential, and not DFT (137 atoms): 39 s on one shared H100.", "rev-vdW-DF2 force constants of an adsorbate by finite differences in our DFT code, 3 runs (137 atoms): 1,768 to 2,334 s each on 16 vCPUs (AMD EPYC, Intel Xeon)."]}